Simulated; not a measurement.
{"series": "CH4* → CH3* + H* on Al₃Ta(110)", "what_changes": "the layer that covers the face", "about": "These values are gathered from the members' own records, and the series may have further members that aren't given here. A pair of members is compared in the methods that have both. The methods disagree on it if two put it in opposite orders, each by more than any stated margin, and it's otherwise too close to tell if one is within that margin. Signs are counted likewise. A percentage is null where the mean size is within the margin. Agreement between methods doesn't show that they're right.", "quantities": [{"quantity": "the top above the free molecule, in eV", "methods_and_checks": ["Plane-wave PAW DFT. rev-vdW-DF2 made the structures and vibrations, from starts that learned potentials proposed, and r²SCAN+rVV10, optB88-vdW and RPBE are single points on those structures. optB88-vdW is close kin to rev-vdW-DF2, so their agreement shows little. RPBE has no dispersion, so it binds large fragments too weakly, to the slab and to each other. A star marks what is adsorbed. Energies are electronic, with no zero-point energy unless they say so. PET-MAD ran with D3 dispersion. A covered cell keeps its whole layer, and no barrier to getting through that is counted. Against 15 barriers of small molecules on Ru, Rh, Ir and NiAl, derived from measurements (three are those of functionals that match molecular beams, one of them RPBE), the mean absolute error was 0.41 eV (46% of the mean size) in rev-vdW-DF2, 0.50 (55%) in r²SCAN+rVV10, 0.35 (39%) in optB88-vdW and 0.16 (18%) in RPBE. On average rev-vdW-DF2 put the 7 from the gas 0.56 eV (77%) too low, the 5 splittings on the surface 0.29 eV (31%) too low and the 3 recombinations 0.28 eV (22%) too high. In rev-vdW-DF2, 29 differences between them of over 0.2 eV (0.87 on average) were 58% off, and 86% had the right sign. So rev-vdW-DF2 missed our pass mark (0.2 eV and 25%, with differences under 50% off and 85% right in sign). RPBE met it. Trends between faces are barely tested. No measured case had a halogen, a precursor or a large ligand, or was on Mo or a silicide. That check is of clean faces. Among spectators only two values were checked, water's binding among O on Ru and CO's barrier to burning among O on Rh (with 0.44 of a layer, against the measured 0.5), and the mean absolute error was 0.18 eV (20% of the mean size) in rev-vdW-DF2, 0.33 (37%) in r²SCAN+rVV10, 0.18 (21%) in optB88-vdW and 0.27 (30%) in RPBE. These are too few for a pass."], "members": [{"member": "none", "rev-vdW-DF2": 1.54, "r²SCAN+rVV10": 1.61, "optB88-vdW": 1.55, "RPBE": 1.88}, {"member": "CH3*, 12 in the cell, or 8.6 a nm²", "note": "Its own record lists doubts. ", "r²SCAN+rVV10": 2.29, "optB88-vdW": 2.39, "RPBE": 3.27}]}]}